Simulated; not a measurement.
{"formula": "GaAl3O6", "space_group": "P-1", "property": "point defect", "of": {"defect": "interstitial O"}, "method": {"name": "HSE06 supercell at one k-point, with the atoms relaxed from where r²SCAN left them after a search in PBEsol, and corrected for its size, with r²SCAN's changes of energy in a larger supercell of 240 atoms", "program": "VASP 6.6.1, with our DFT code for the band gap and the permittivities, and pydefect 0.10.1 for the correction", "known_error": "This sort of defect wasn't checked systematically, but donors' levels deeper than 0.1 eV were 0.3 eV from measured ones on average, and anion vacancies' 0.5 eV; those tests had no larger supercell and no relaxation in the hybrid."}, "notes": ["Charges from 0 to −2 were calculated, in a supercell of 120 atoms whose images lie 10.2 Å apart. There, at one mean-value k-point, away from Γ, VASP relaxed 45 defect structures with PBEsol, and then, with r²SCAN, the best at each charge that the defect held. A relaxation stops, often at its first step in the second functional, once it is predicted to gain under 4 meV more in the first or 8 meV in the second, and that gain is counted. One that runs out of steps may have up to 50 meV left. The size correction (after Kumagai and Oba) uses a static permittivity of 8.2 to 9.6 by axis.", "Each charge's spin was chosen in PBEsol, at a k-point that splits degenerate levels, so a higher one may be the true one. Only its likeliest places were calculated, so a lower one may have been missed. Only the nearest neighbours are listed, so longer bonds may be left out.", "The remaining notes are on the crystal's structure and ground state.", "The gap in r²SCAN is typically 20 to 30% too narrow, by our tests."], "caution": "Some of these results are doubtful; see the notes after them.", "structure": {"cell": {"a": 5.67, "b": 5.864, "c": 6.13, "alpha": 76.17, "beta": 76.28, "gamma": 89.99}, "sites": [["Ga", "2i", 0.2041, 0.2051, 0.181], ["Al", "2i", 0.2035, 0.7043, 0.1822], ["Al", "2i", 0.3173, 0.0799, 0.6822], ["Al", "2i", 0.3179, 0.579, 0.6813], ["O", "2i", 0.1093, 0.3299, 0.6803], ["O", "2i", 0.1165, 0.8329, 0.6678], ["O", "2i", 0.2577, 0.5078, 0.003], ["O", "2i", 0.2586, 0.9907, 0.0034], ["O", "2i", 0.433, 0.6613, 0.3453], ["O", "2i", 0.4389, 0.1643, 0.3518]], "relaxed_in": "r²SCAN", "starting_structure": "an ordered model of a disordered alloy, made by putting other elements into a structure from the Materials Project or the Crystallography Open Database and relaxing it with the learned potential PET-OMat"}, "values": {"host_band_gap_eV": 5.8, "stable_charges": [0, -1, -2], "further_charges_may_be_stable": true, "transition_levels": [{"charges": "0/-1", "above_valence_band_eV": 3.23, "below_conduction_band_eV": 2.57}, {"charges": "-1/-2", "above_valence_band_eV": 3.39, "below_conduction_band_eV": 2.42}], "capture_of_a_carrier": {"charge_before": -1, "captures": "hole", "zero_phonon_line_eV": 3.23, "relaxation_energy_eV": 2.48, "mean_phonon_energy_meV": 55, "huang_rhys_factor": 45.1, "classical_barrier_to_nonradiative_capture_eV": 0.06, "emission_peak_if_radiative_eV": null, "emission_width_at_300_K_eV": null}}, "ground_state": {"method": "r²SCAN", "program": "our DFT code", "energy_above_hull_meV_per_atom": 12, "magnetic_order": "none"}, "notes_on_the_results": {"notes": ["VASP then relaxed the perfect cell and three of the defect's structures in HSE06, on the same lattice. The perfect cell's atoms moved by up to 0.01 Å, which gained 0.03 eV, and the defect's structures were given the same moves beforehand. The valence-band top is the perfect cell's highest level, moved by r²SCAN's step from its k-point to the true top. The gap of 5.80 eV is HSE06's by our DFT code on r²SCAN's structure, plus the 0.04 eV by which relaxing widened it at the cell's k-point.", "With r²SCAN, VASP also relaxed the states that are stable or nearly so in a larger supercell, of 240 atoms whose images lie 14.1 Å apart, and corrected them likewise. That changed their energies by −0.07 eV at 0, −0.09 eV at −1 and −0.15 eV at −2. HSE06 wasn't run in that cell, and its energies at those charges are given the same changes.", "As the Fermi level rises through the gap, the defect's charge goes from 0 to −1, then −2. (0/−1) lies 3.23 eV above the valence-band top and 2.57 eV below the conduction-band bottom. (−1/−2) lies 3.39 eV above the valence-band top and 2.42 eV below the conduction-band bottom. No positive state was found to be stable in the gap.", "Counting from the valence-band top, the study from r²SCAN's energies, in HSE06's gap of 5.76 eV on r²SCAN's structure, has (0/−1) at 3.05 eV; (−1/−2) at 3.51 eV.", "At a charge of −2, it has 3 Al at 1.85 to 1.94 Å and 1 O at 2.25 Å, and 2 O atoms have moved 0.7 Å away from it. At a charge of −1, with one unpaired electron and 61% of the atoms' spin on one O, it has 2 Al at 1.89 Å and 2 O at 2.06 Å. At a charge of 0, it has 1 O at 1.46 Å.", "The defect's own relaxation in HSE06 gained 0.24 eV at 0, 0.02 eV at −1 and 0.04 eV at −2.", "At a charge of −1 the defect can capture a hole from the valence-band top, which frees 3.23 eV. The atoms then move, by 3.1 amu^½ Å in mass-weighted distance, and give 2.48 eV to phonons, so the emission peaks at 0.75 eV. Of that relaxation, 0.37 eV is the correction for the cell's size, mostly for the ions' polarisation beyond it. The motion and its forces are only those within the cell. By the forces that set off that motion, the phonons' mean energy is 55 meV, and so the Huang–Rhys factor is 45. That makes the band 0.87 eV wide at half its height in the cold, and 0.98 eV at 300 K. The two states' parabolas cross 0.06 eV up, which is the classical barrier to capture without light. Any error in HSE06's gap passes into these energies. Stiff modes rule the phonons' mean energy, so the Huang–Rhys factor is a lower bound. By these energies so much of what the capture frees goes to phonons that it would hardly give light, so its peak and width are only for information. In our one test, HSE06 put the emission of C in GaN 0.6 eV too low.", "No run was made at a positive charge, since the search stops where PBEsol shows no level of the defect's own for more holes, so such a state isn't ruled out.", "The charge −1 is stable by only 0.08 eV, which is within this method's error, so it may not be stable at all. HSE06 often makes so wide a gap too narrow, by a few tenths of an eV or, in the widest, by over 2 eV, so levels may lie further from one edge or both than is given, and one just inside the true gap may be missed."]}, "run_times": {"this_property": ["Our DFT code, r²SCAN single point (20 atoms, 48 k-points): 9 s on 4 vCPUs (Intel Xeon 6975P-C).", "Our DFT code, HSE06 single point with band energies (20 atoms, 36 k-points, bands at 6 k-points): 82 s on 16 vCPUs (AMD EPYC).", "Our DFT code, r²SCAN single point with band energies (20 atoms, 100 k-points, bands at 4 k-points): 10 s on 4 vCPUs (AMD EPYC 9R45).", "Our DFT code, r²SCAN DFPT Γ-point phonons, permittivity and Born charges with their ground state (20 atoms, 48 k-points, further k-points of its own for the field's response): 4 s on one H100 GPU.", "pydefect, finite-size charge corrections, 31 runs: 2 to 3 s each on 4 vCPUs (Intel Xeon), summing to 73 s.", "Its runs, timed or not, include those on the perfect crystal, and the semilocal search for the defect's structures."]}}